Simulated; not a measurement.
{"formula": "SrPd2GeAs", "space_group": "I4mm", "property": "relaxed structure and formation energy", "method": {"name": "r²SCAN", "program": "dft", "known_error": "On compounds other than oxides and halides in our tests, it missed measured formation enthalpies by 0.06 eV per atom and volumes by 1.6% on average. Its competing phases and elements may have used any of our builds. Put on one zero, their energies agreed within 0.13 meV per atom in nine of ten, but about one magnetic run in fifty ended in another state."}, "notes": ["A learned potential took the relaxation's first steps, and DFT finished it. No distortion of lower symmetry was looked for, except any that an order of spins or orbitals brings, so the crystal may be unstable against one.", "The hull is built from a list of measured and predicted phases of these elements, in the same method. Most of those were relaxed by a learned potential and then loosely by DFT, which in a few left the potential's cell as it was.", "In our tests the cohesive energies of 22 transition metals missed by 0.4 eV per atom on average, and a compound carries its elements' errors in proportion.", "The states at the Fermi level are averaged over about 0.1 eV.", "Our list of phases has no other structure of this formula, so none was compared."], "structure": {"cell": {"a": 4.395, "c": 10.249}, "sites": [["Sr", "2a", 0, 0, 0], ["Pd", "4b", 0, 0.5, 0.25], ["Ge", "2a", 0, 0, 0.6302], ["As", "2a", 0, 0, 0.3806]], "relaxed_in": "r²SCAN", "before_relaxation": {"source": "a calculated one from the Open Quantum Materials Database", "space_group": "I4mm", "cell": {"a": 4.449, "c": 10.295}, "sites": [["Sr", "2a", 0, 0, 0], ["Pd", "4b", 0, 0.5, 0.2494], ["Ge", "2a", 0, 0, 0.6289], ["As", "2a", 0, 0, 0.377]]}}, "values": {"formation_energy_eV_per_atom": -0.804, "energy_above_hull_meV_per_atom": 29, "cohesive_energy_eV_per_atom": 4.15, "band_gap_eV": 0.0, "states_at_fermi_level_per_eV_per_atom": 0.44, "unenhanced_sommerfeld_coefficient_mJ_per_K2_per_mol_of_atoms": 1.04, "density_g_per_cm3": 7.52, "volume_Å3_per_atom": 19.79, "magnetic_order": "none", "dimensions_of_bonding": 3, "is_polar": true, "nearest_neighbours_Å": {"Pd–Ge": 2.52, "Ge–As": 2.56, "Sr–As": 3.34}, "neighbours": {"Sr": "4 As at 3.34 Å, 8 Pd at 3.38 Å and 4 Ge at 3.38 Å [1 more As at 3.90 Å]", "Pd": "2 Ge at 2.52 Å, 2 As at 2.57 Å and 4 Pd at 3.11 Å", "Ge": "4 Pd at 2.52 Å, 1 As at 2.56 Å and 4 Sr at 3.38 Å [1 more Sr at 3.79 Å]", "As": "1 Ge at 2.56 Å, 4 Pd at 2.57 Å and 4 Sr at 3.34 Å"}, "lowest_mixture_of_other_formulas": [{"formula": "Pd2Ge", "space_group": "P-62m", "share_of_atoms": 0.5, "formation_energy_eV_per_atom": -0.522, "structure_is_from": "the Materials Project"}, {"formula": "Sr4GeAs4", "space_group": "P-43n", "share_of_atoms": 0.3, "formation_energy_eV_per_atom": -1.186, "structure_is_from": "the Materials Project"}, {"formula": "SrPdAs", "space_group": "I4_1md", "share_of_atoms": 0.2, "formation_energy_eV_per_atom": -1.082, "structure_is_from": "OQMD"}], "energy_above_that_mixture_meV_per_atom": 29}, "notes_on_the_results": {"notes": ["Through its 4 As, Sr shares edges with 4 Sr, and corners with 4 Sr (Sr–As–Sr 137°). That count leaves out Pd and Ge.", "The formation energy is relative to fcc Sr (ferromagnetic in r²SCAN, unlike the real metal; the moments lower that metal by about 8 meV per Sr atom), fcc Pd (ferromagnetic in r²SCAN, unlike the real metal; the moments lower that metal by about 10 meV per Pd atom), diamond Ge and black As (not its usual form).", "No lower state came from starting with parallel spins."]}, "run_times": {"relaxation_and_ground_state": ["The learned potential PET-MAD, first guess at the structure, which DFT may not use (5 atoms): 22 s on 4 vCPUs (Intel Xeon).", "r²SCAN single point, 5 runs (5 atoms): from 13 s (400 k-points, light settings) to 18 s (400 k-points, spin-polarised, light settings) on 4 vCPUs (Intel Xeon), summing to 79 s.", "r²SCAN relaxation, 2 runs (5 atoms): 16 s (400 k-points, 4 steps) and 34 s (864 k-points, 5 steps) on 4 vCPUs (Intel Xeon).", "r²SCAN single point with band energies (5 atoms, 512 k-points, bands at 199 k-points): 29 s on 4 vCPUs (Intel Xeon).", "Together these used 12 vCPU-minutes."]}}